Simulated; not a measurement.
{"formula": "Cr(Se2O5)(SeO4)", "space_group": "Cc", "property": "relaxed structure and formation energy", "method": {"name": "r²SCAN", "program": "dft", "known_error": "On oxides and halides in our tests, it missed measured formation enthalpies by 0.07 eV per atom and volumes by 1% on average. Its competing phases and elements may have used any of our builds. Put on one zero, their energies agreed within 0.13 meV per atom in nine of ten, but about one magnetic run in fifty ended in another state."}, "notes": ["A learned potential took the relaxation's first steps, and DFT finished it. No distortion of lower symmetry was looked for, except any that an order of spins or orbitals brings, so the crystal may be unstable against one.", "The hull is built from a list of measured and predicted phases of these elements, in the same method. Most of those were relaxed by a learned potential and then loosely by DFT, which in a few left the potential's cell as it was.", "In our tests the cohesive energies of 22 transition metals missed by 0.4 eV per atom on average, and a compound carries its elements' errors in proportion.", "A label such as Se1 counts that element's sites, in the structure's order.", "Our list of phases has no other structure of this formula, so none was compared.", "r²SCAN can choose the wrong magnetic order, or give one to a crystal that really has none."], "caution": "Some of these results are doubtful; see the notes after them.", "values": {"formation_energy_eV_per_atom": -0.937, "energy_above_hull_meV_per_atom": 73, "cohesive_energy_eV_per_atom": 3.75, "band_gap_eV": 0.29, "gap_is_direct": false, "least_direct_gap_eV": 0.42, "density_g_per_cm3": 3.77, "volume_Å3_per_atom": 14.68, "magnetic_order": "ferromagnetic", "kind_of_order_is_decided_in_this_method": true, "net_moment_μB_per_formula_unit": 2.0, "dimensions_of_bonding": 3, "is_polar": true, "nearest_neighbours_Å": {"Se–O": 1.59, "Cr–O": 1.82}, "neighbours": {"Cr": "6 O at 1.82 to 1.98 Å [CrO₆ octahedron, angles 85 to 93°]", "Se1 and Se3": "3 O at 1.68 to 1.80 Å [SeO₃ trigonal pyramid]", "Se2": "4 O at 1.59 to 1.73 Å [SeO₄ tetrahedron, angles 97 to 119°]", "O1, O2, O3, O7, O8 and O9": "1 Se at 1.68 to 1.73 Å and 1 Cr at 1.82 to 1.98 Å (Se–O–Cr 119 to 137°)", "O4 and O6": "1 Se at 1.59 to 1.60 Å", "O5": "2 Se at 1.79 and 1.80 Å (134° apart)"}, "lowest_mixture_of_other_formulas": [{"formula": "Cr(SeO3)2", "space_group": "P2_1/c", "share_of_atoms": 0.692, "formation_energy_eV_per_atom": -1.22, "structure_is_by_analogy": true}, {"formula": "SeO2", "space_group": "P4_2/mbc", "share_of_atoms": 0.231, "formation_energy_eV_per_atom": -0.705, "structure_is_from": "the Materials Project"}, {"formula": "O2", "space_group": "C2/m", "share_of_atoms": 0.077, "formation_energy_eV_per_atom": -0.028, "structure_is_from": "the Materials Project"}], "energy_above_that_mixture_meV_per_atom": 73}, "structure": {"cell": {"a": 13.767, "b": 7.737, "c": 9.07, "beta": 127.82}, "sites": [["Cr", "4a", 0, 0.243, 0], ["Se", "4a", 0.0759, 0.4597, 0.7878], ["Se", "4a", 0.2496, 0.0062, 0.2571], ["Se", "4a", 0.3708, 0.478, 0.6357], ["O", "4a", 0.0579, 0.4562, 0.9554], ["O", "4a", 0.0651, 0.324, 0.2461], ["O", "4a", 0.1479, 0.1517, 0.0837], ["O", "4a", 0.1858, 0.0917, 0.832], ["O", "4a", 0.2383, 0.4378, 0.9164], ["O", "4a", 0.3111, 0.1057, 0.6855], ["O", "4a", 0.351, 0.154, 0.4206], ["O", "4a", 0.4232, 0.3286, 0.2463], ["O", "4a", 0.4509, 0.4665, 0.5519]], "relaxed_in": "r²SCAN", "before_relaxation": {"source": "a calculated one from the Alexandria database", "space_group": "Cc", "cell": {"a": 14.15, "b": 7.784, "c": 9.338, "beta": 127.86}, "sites": [["Cr", "4a", 0, 0.2452, 0], ["Se", "4a", 0.0804, 0.4589, 0.7961], ["Se", "4a", 0.2487, 0.0051, 0.2556], ["Se", "4a", 0.3762, 0.4753, 0.6408], ["O", "4a", 0.0568, 0.4606, 0.9558], ["O", "4a", 0.0645, 0.3248, 0.246], ["O", "4a", 0.1484, 0.1523, 0.084], ["O", "4a", 0.1865, 0.0911, 0.8325], ["O", "4a", 0.2416, 0.4405, 0.9273], ["O", "4a", 0.3078, 0.1106, 0.6838], ["O", "4a", 0.3518, 0.153, 0.4196], ["O", "4a", 0.4277, 0.3297, 0.2491], ["O", "4a", 0.4508, 0.4678, 0.55]]}}, "notes_on_the_results": {"notes": ["Through its 6 O, Cr shares corners with 6 Se. Through their 3 O, Se1 and Se3 each share corners with 2 Cr and 1 Se (Se–O–Se 134°). Through its 4 O, Se2 shares corners with 2 Cr.", "The formation energy is relative to antiferromagnetic bcc Cr, trigonal Se and O₂ molecules.", "The band gap is indirect, from the zone-boundary point k = (1, 0, 0) to Γ. Both edges of the gap belong to the majority spin. The least direct gap within one spin lies at Γ. Here k is in the reciprocal axes of the conventional cell.", "Without a U, the gap in r²SCAN of a compound with moments on an open d shell can be several times too narrow."]}, "run_times": {"relaxation_and_ground_state": ["The learned potential PET-OMat, first guess at the structure, which DFT may not use (26 atoms): 11 s on 4 vCPUs (AMD EPYC).", "r²SCAN single point, 24 runs: from 15 s (26 atoms, 3×3×3 k-mesh, spin-polarised) to 92 s (52 atoms, 64 k-points, spin-polarised) on 16 vCPUs (AMD EPYC), summing to 14 min.", "r²SCAN relaxation (26 atoms, 48 k-points, spin-polarised, 9 steps): 56 s on 16 vCPUs (AMD EPYC).", "r²SCAN single point with band energies, 2 runs (26 atoms, 128 k-points, spin-polarised): 51 s (bands at 35 k-points) and 1.7 min (bands at 116 k-points) on 16 vCPUs (AMD EPYC).", "Together these used 4.6 vCPU-hours."]}}